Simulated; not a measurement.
{"formula": "K4U3MoO12", "space_group": "I4/mmm", "property": "magnetic ground state among collinear orders", "method": {"name": "r²SCAN+U (U = 1 eV on uranium and 2.7 eV on Mo)", "program": "dft", "known_error": "On oxides and halides of Ce and uranium we have tested it on only two measured magnets, which are too few to give its error."}, "notes": ["The moments are spins alone, and a site's is that within a sphere whose radius is about 0.4 of its atom's shortest bond. That holds only a third to three quarters of a 4d or 5d ion's spin.", "A label such as U2 counts that element's sites, in the structure's order.", "The values with spin–orbit coupling rest on a further run, with no atom moved and the spins started along c. All the others leave it out. A small change in an actinide's spin doesn't show that the coupling matters little.", "The moments on uranium are the spins alone, without the orbital moment, which opposes the spin and is usually as large or larger. The real moments on uranium, and their order, may be quite different, or they may vanish.", "The gap in r²SCAN+U may be too narrow, but a U on Mo or W can also open a gap in a crystal that is really a metal.", "With a U, an order of the d orbitals can distort a crystal far more than it really does."], "caution": "Some of these results are doubtful; see the notes after them.", "values": {"magnetic_order": "ferromagnetic", "kind_of_order_is_decided_in_this_method": false, "net_moment_μB_per_formula_unit": 4.0, "magnetisation_T": 0.15, "site_moments_μB": {"U2": 0.05, "U1": 0.89, "Mo": 1.78}, "with_spin_orbit": {"sizes_of_spin_moments_μB": {"U": {"from": 0.05, "to": 0.83}, "Mo": 1.78}, "net_spin_moment_μB_per_formula_unit": 3.93}, "without_it_on_the_same_k_points": {"sizes_of_spin_moments_μB": {"U": {"from": 0.05, "to": 0.89}, "Mo": 1.78}, "net_spin_moment_μB_per_formula_unit": 4.0}, "list_of_orders": [{"order": "parallel spins", "energy_meV_per_magnetic_atom": 0}, {"order": "spins opposed in all of the Mo–U1 pairs at 4.24 Å and all at 5.99 Å", "energy_meV_per_magnetic_atom": 0.1}, {"order": "spins opposed in none of the Mo–U1 pairs at 4.24 Å and all at 5.99 Å", "energy_meV_per_magnetic_atom": 0.1}, {"order": "spins opposed in all of the Mo–U1 pairs at 4.24 Å and none at 5.99 Å", "energy_meV_per_magnetic_atom": 0.2}]}, "structure": {"cell": {"a": 8.465, "c": 8.477}, "sites": [["K", "8f", 0.25, 0.25, 0.25], ["U", "2a", 0, 0, 0], ["U", "4c", 0, 0.5, 0], ["Mo", "2b", 0, 0, 0.5], ["O", "4d", 0, 0.5, 0.25], ["O", "4e", 0, 0, 0.2445], ["O", "8i", 0.2568, 0, 0], ["O", "8j", 0.2421, 0.5, 0]], "relaxed_in": "r²SCAN+U (U = 1 eV on uranium and 2.7 eV on Mo)", "starting_structure": "a calculated one from the Alexandria database"}, "ground_state": {"method": "r²SCAN+U", "program": "dft", "energy_above_hull_meV_per_atom": 76}, "notes_on_the_results": {"notes": ["By their coarse meshes of k-points, the list's energies can be several meV off.", "The crystal's relaxation began in space group Im-3m with 20 atoms in the primitive cell, and didn't keep that symmetry.", "The magnetic order is undecided, since the lowest states are too close to rank with confidence. One of them has opposed spins and no net moment, and the values are for another. The pairs that O bridges at over 140° are Mo–O–U at 4.24 Å (180°).", "No state is clearly lower than this one, of those found from nine collinear starts. The list's distances and energies, per magnetic atom, are from rougher runs with fewer k-points, on the structure relaxed from parallel spins. With the full k-points, and relaxed only where that promised a gain, the best other state (spins opposed in all of the pairs at 4.24 Å and none at 5.99 Å) lies 0.2 meV per magnetic atom lower. That is so slight that parallel spins are shown by convention. The list leaves out further states, from +1.7 up. The atoms that count as magnetic here are 1/3 of the U and all of the Mo.", "The electrons with a U may settle in several states, and this is the lowest that a search found in this cell. The orbitals with a U have less symmetry than the starting structure, and the atoms were free to follow. A run that starts from free atoms' orbitals, with high parallel spins, ends instead in a metal. That lies 9 meV per atom above the lowest state that a search of the orbitals finds, with both on a starting guess that a learned potential had relaxed and DFT hadn't."]}}